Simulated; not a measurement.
{"material": "amorphous SiO₂/largely crystalline HfO₂ with an oxide layer of 75% Zr and 25% Pr", "family": "dipole layers between amorphous silica and largely crystalline hafnia", "design": {"dopant": "Pr", "codopant": "Zr", "share": 75}, "added_cations_1e14_per_cm2": {"Pr": 1.81, "Zr": 5.44}, "method": "Learned potentials made this structure. NEP89 quenched the two films, and PET-MAD relaxed them, and then, with every mass set to 25 u, melted the middle of the stack at 5000 K, held it at 3200 K for 4.5 ps, cooled it to 1400 K in 9 ps and then to 100 K, and relaxed it. r²SCAN in our DFT code at 500 eV (PAW, Γ point, dipole correction) then relaxed it for up to 12 steps, towards 0.12 eV/Å. Atoms tagged 0 stayed where the potentials put them, and those tagged 2 moved as one body. The undoped stacks' and crystalline oxides' values were calculated beforehand in our DFT code, with the same PAW files. A threshold shift is the vacuum step of a blank, which is the same stack with a layer of HfO₂, less this stack's. The learned potential is poor for open 4f shells, so it melted La in place of Pr, and only the DFT relaxation tells the two apart. There Pr is trivalent, with its 4f electrons held in the core, so their levels are left out of the gap.", "check_against_measurements": "This method missed its check: for six elements, differences between mean shifts were 0.32 V off, where 0.25 was allowed and predicting no change gives 0.44. That supports a large change's direction, and not its size. The other quantities are unchecked. No measured shift was compared for Pr. No measured shift was compared for Zr.", "limits": "There is no silicon channel, gate metal or fixed charge, and the layer was put at the interface by hand. The potentials have no explicit long-range electrostatics. PET-MAD's energies favour large dipoles more than r²SCAN's do, so it probably exaggerates differences between layers. The slab's free faces can set its gap. The melt's height is fixed by an assumed volume for each oxide, which the added thickness mostly repeats.", "note": "This is one small glass. Its step scatters from glass to glass by 0.6 to 1.2 V, depending on the layer, so only the mean of many is a prediction. A state's shares are as our DFT code divides it among the atoms, and another division would give other shares.", "caution": "Some of these results are doubtful; see the notes after them.", "zero_of_the_shifts": "The blank only adds HfO₂ to HfO₂, which should shift nothing, yet its vacuum step lies 0.26 ± 0.05 V from that of the stack with no layer, for an unknown cause. So the zero of these shifts is unsure by about that much, and those from the blank were mostly more negative than the measured ones.", "threshold_shift_of_all_cells_V": {"mean": -0.261, "standard_error": 0.068, "cells": 128, "mean_from_the_stack_with_no_layer": 0.004}, "r2SCAN": {"vacuum_step_hafnia_less_silica_eV": -2.703, "slab_gap_eV": 3.442, "highest_filled_state_shares": {"O": 0.95, "Si": 0.02, "Hf": 0.0, "Pr": 0.01, "Zr": 0.01}, "lowest_empty_state_shares": {"O": 0.39, "Si": 0.0, "Hf": 0.61, "Pr": 0.0, "Zr": 0.0}, "threshold_shift_V": 0.704, "largest_force_left_eV_per_angstrom": 0.109, "dopants": {"Pr": {"effective_coordination_number": 5.99, "oxygen_bond_angstrom": 2.452, "share_of_its_oxygens_on_Si": 0.36, "share_of_its_oxygens_on_Hf": 0.27}, "Zr": {"effective_coordination_number": 4.58, "oxygen_bond_angstrom": 2.047, "share_of_its_oxygens_on_Si": 0.25, "share_of_its_oxygens_on_Hf": 0.5}}, "Si_O_Si_bridges": 44, "oxygens_on_one_Si": 8, "O_O_bonds": 0}, "HSE06_on_that_structure": {"vacuum_step_hafnia_less_silica_eV": -2.913, "slab_gap_eV": 4.435}, "structure_from_the_learned_potentials": {"cell_angstrom": [10.5, 10.5, 29.0], "elements": "O O O O Si O O Si O O O Si O O Si O O Si O O O O O O O O O O Si O Si O Si O O Si O Si O O O O Si O Si O O Si O O Si Si Si O O Si O O O O O Si Si O Si Si O Si Si Si O O O O O O O O O O O Hf Hf O Hf Hf O O O O O O O O O O O O O Hf O Hf O Hf O O O Hf O O O O Hf O O O O O Hf O Hf O Hf Hf Hf Hf Hf Hf Hf Hf O O O Hf Hf O O Hf O O O Hf O Hf Pr O O O O Zr Zr O O Zr O O Zr O O Zr O O Pr O O Zr O", "tags": "10111101010011110011001101001001100010001001010101010111000000010100100111211111222121211122212122222212121112221111221211211111212212222222111211111111111111111111111", "positions_angstrom": [[1.046, 1.478, 10.016], [8.316, 8.392, 5.256], [4.278, 3.846, 11.254], [2.801, 1.664, 11.818], [1.297, 1.109, 11.608], [7.658, 2.095, 11.312], [6.318, 6.711, 5.077], [4.255, 2.267, 11.546], [1.421, 1.264, 5.331], [3.471, 9.86, 9.832], [6.534, 1.057, 5.756], [5.37, 5.598, 5.769], [5.045, 1.255, 10.463], [4.454, 5.154, 9.289], [5.957, 7.991, 11.474], [1.178, 10.032, 12.046], [9.181, 1.003, 5.397], [1.27, 0.757, 8.628], [5.846, 0.561, 15.018], [7.473, 7.404, 11.478], [0.269, 9.429, 5.532], [5.67, 9.144, 5.564], [8.724, 4.218, 12.417], [3.212, 7.55, 8.598], [2.613, 5.385, 7.372], [5.075, 6.601, 11.288], [7.86, 4.992, 7.933], [8.038, 2.604, 7.114], [5.211, 5.068, 10.701], [3.978, 0.631, 5.532], [2.709, 4.539, 5.988], [9.255, 6.32, 9.751], [2.43, 8.677, 9.454], [3.137, 3.019, 6.285], [5.168, 0.045, 7.829], [8.206, 8.943, 8.156], [1.229, 9.599, 8.897], [0.126, 0.5, 5.915], [1.202, 4.577, 5.396], [2.591, 0.856, 7.701], [0.253, 2.015, 12.413], [9.595, 8.329, 7.577], [6.825, 8.054, 5.838], [1.933, 7.878, 10.742], [2.78, 1.459, 6.2], [5.471, 3.464, 15.401], [8.992, 4.563, 5.594], [8.855, 7.597, 10.664], [10.44, 6.802, 5.603], [4.972, 2.307, 13.041], [10.389, 5.257, 6.076], [1.058, 8.365, 12.016], [3.793, 6.082, 8.213], [8.47, 8.893, 9.73], [9.15, 3.736, 9.832], [4.228, 3.134, 14.345], [3.939, 5.173, 5.1], [8.042, 10.459, 7.59], [7.034, 8.044, 7.467], [0.086, 0.824, 7.527], [4.993, 6.322, 7.169], [9.786, 8.22, 5.962], [7.77, 4.099, 6.584], [5.865, 9.189, 10.24], [9.235, 4.966, 8.803], [4.949, 10.356, 9.5], [6.305, 4.276, 5.925], [5.329, 0.082, 6.206], [8.046, 3.619, 11.068], [7.97, 1.132, 6.479], [10.423, 5.112, 7.711], [10.005, 8.004, 11.711], [7.756, 6.918, 16.322], [7.741, 3.892, 16.604], [5.767, 7.072, 23.869], [1.897, 6.82, 19.92], [7.105, 3.561, 19.936], [8.18, 9.662, 13.937], [4.67, 0.051, 20.199], [5.306, 9.238, 17.954], [8.53, 1.82, 22.106], [1.81, 8.817, 23.495], [4.396, 0.068, 22.396], [2.225, 1.489, 18.571], [9.644, 3.57, 22.396], [8.774, 6.995, 17.987], [5.808, 5.315, 21.913], [9.782, 7.016, 20.262], [7.944, 8.668, 18.773], [10.244, 0.037, 20.047], [8.209, 7.066, 23.921], [2.957, 0.068, 23.919], [3.281, 5.318, 22.107], [0.494, 4.705, 14.333], [0.516, 7.07, 23.867], [1.875, 3.746, 19.752], [5.767, 3.568, 23.87], [0.559, 8.816, 21.91], [2.958, 3.568, 23.923], [1.809, 5.318, 23.495], [8.208, 0.067, 23.919], [7.062, 8.817, 23.496], [4.576, 3.524, 20.275], [1.81, 1.816, 23.495], [5.208, 7.128, 20.173], [0.558, 5.318, 21.909], [2.278, 9.194, 18.706], [0.817, 8.465, 19.814], [7.272, 5.692, 18.578], [3.28, 1.819, 22.106], [8.532, 8.817, 22.106], [8.529, 5.319, 22.105], [1.371, 8.806, 16.57], [8.237, 1.957, 14.468], [0.214, 1.789, 15.081], [0.027, 10.474, 17.091], [8.208, 3.569, 23.922], [5.808, 1.81, 21.913], [5.764, 5.221, 19.805], [0.557, 1.809, 21.911], [3.392, 3.391, 18.441], [9.89, 5.221, 18.198], [7.06, 1.816, 23.497], [6.147, 8.958, 19.744], [3.737, 10.438, 18.229], [0.612, 5.352, 19.833], [0.659, 1.978, 19.79], [8.504, 3.679, 18.458], [4.395, 3.569, 22.399], [6.061, 1.802, 19.769], [2.958, 7.068, 23.92], [5.808, 8.816, 21.913], [0.407, 9.138, 14.909], [9.646, 0.069, 22.394], [7.06, 5.318, 23.497], [3.28, 8.818, 22.106], [0.517, 3.57, 23.865], [4.396, 7.07, 22.396], [5.768, 0.069, 23.869], [0.516, 0.068, 23.867], [7.392, 1.811, 18.09], [8.783, 0.202, 18.361], [2.804, 10.326, 16.42], [9.646, 7.069, 22.394], [6.851, 0.542, 12.688], [7.998, 10.457, 16.506], [2.051, 7.005, 16.05], [3.168, 2.061, 14.904], [5.271, 6.622, 15.409], [1.778, 1.704, 16.25], [6.876, 1.895, 15.965], [9.861, 3.597, 20.315], [1.661, 7.424, 13.183], [6.191, 5.367, 16.46], [2.222, 3.553, 16.902], [4.752, 1.833, 18.132], [9.862, 3.223, 13.698], [3.498, 4.536, 14.01], [5.665, 8.805, 12.823], [2.048, 5.914, 14.421], [7.299, 0.216, 19.996], [0.024, 8.024, 17.952], [6.337, 8.708, 15.25], [6.736, 4.56, 10.685], [9.85, 2.111, 18.301], [9.538, 0.036, 15.106], [4.793, 4.878, 18.012]]}, "structure_after_r2SCAN": {"cell_angstrom": [10.5, 10.5, 29.0], "elements": "O O O O Si O O Si O O O Si O O Si O O Si O O O O O O O O O O Si O Si O Si O O Si O Si O O O O Si O Si O O Si O O Si Si Si O O Si O O O O O Si Si O Si Si O Si Si Si O O O O O O O O O O O Hf Hf O Hf Hf O O O O O O O O O O O O O Hf O Hf O Hf O O O Hf O O O O Hf O O O O O Hf O Hf O Hf Hf Hf Hf Hf Hf Hf Hf O O O Hf Hf O O Hf O O O Hf O Hf Pr O O O O Zr Zr O O Zr O O Zr O O Zr O O Pr O O Zr O", "tags": "10111101010011110011001101001001100010001001010101010111000000010100100111211111222121211122212122222212121112221111221211211111212212222222111211111111111111111111111", "positions_angstrom": [[1.122, 1.457, 10.038], [8.316, 8.392, 5.256], [4.282, 3.719, 11.18], [2.89, 1.536, 11.865], [1.386, 0.995, 11.599], [7.73, 1.97, 11.224], [6.318, 6.711, 5.077], [4.324, 2.15, 11.508], [1.421, 1.264, 5.331], [3.47, 9.823, 9.829], [6.534, 1.057, 5.756], [5.37, 5.598, 5.769], [5.116, 1.131, 10.462], [4.458, 5.17, 9.304], [5.98, 7.887, 11.453], [1.271, 9.915, 11.998], [9.181, 1.003, 5.397], [1.27, 0.757, 8.628], [5.969, 0.357, 14.977], [7.502, 7.323, 11.442], [0.269, 9.429, 5.532], [5.67, 9.144, 5.564], [8.74, 4.061, 12.427], [3.235, 7.573, 8.53], [2.613, 5.385, 7.372], [5.111, 6.485, 11.357], [7.86, 4.992, 7.933], [8.038, 2.604, 7.114], [5.223, 4.974, 10.699], [3.978, 0.631, 5.532], [2.709, 4.539, 5.988], [9.283, 6.316, 9.732], [2.423, 8.658, 9.404], [3.137, 3.019, 6.285], [5.168, 0.045, 7.829], [8.206, 8.943, 8.156], [1.226, 9.596, 8.884], [0.126, 0.5, 5.915], [1.202, 4.577, 5.396], [2.591, 0.856, 7.701], [0.308, 1.836, 12.441], [9.595, 8.329, 7.577], [6.825, 8.054, 5.838], [1.918, 7.781, 10.64], [2.78, 1.459, 6.2], [5.643, 3.269, 15.342], [8.992, 4.563, 5.594], [8.878, 7.578, 10.642], [10.44, 6.802, 5.603], [5.127, 2.208, 12.964], [10.389, 5.257, 6.076], [1.104, 8.255, 11.954], [3.793, 6.082, 8.213], [8.476, 8.891, 9.738], [9.175, 3.728, 9.826], [4.39, 2.986, 14.282], [3.939, 5.173, 5.1], [8.042, 10.459, 7.59], [7.034, 8.044, 7.467], [0.086, 0.824, 7.527], [4.993, 6.322, 7.169], [9.786, 8.22, 5.962], [7.77, 4.099, 6.584], [5.835, 9.051, 10.206], [9.235, 4.966, 8.803], [4.96, 10.266, 9.478], [6.305, 4.276, 5.925], [5.329, 0.082, 6.206], [8.072, 3.507, 11.039], [7.97, 1.132, 6.479], [10.423, 5.112, 7.711], [10.03, 7.955, 11.701], [8.031, 6.694, 16.188], [7.99, 3.645, 16.49], [6.089, 6.809, 23.734], [2.183, 6.576, 19.77], [7.395, 3.317, 19.808], [8.357, 9.498, 13.814], [4.951, -0.198, 20.046], [5.581, 8.992, 17.793], [8.852, 1.558, 21.972], [2.132, 8.554, 23.36], [4.718, -0.194, 22.261], [2.527, 1.255, 18.45], [9.966, 3.308, 22.261], [9.056, 6.745, 17.84], [6.13, 5.052, 21.778], [10.08, 6.751, 20.133], [8.218, 8.41, 18.653], [10.528, -0.21, 19.926], [8.531, 6.804, 23.786], [3.279, -0.195, 23.785], [3.603, 5.056, 21.973], [0.624, 4.549, 14.259], [0.838, 6.807, 23.732], [2.172, 3.496, 19.625], [6.089, 3.305, 23.736], [0.882, 8.554, 21.775], [3.28, 3.305, 23.788], [2.131, 5.055, 23.36], [8.531, -0.195, 23.785], [7.384, 8.554, 23.362], [4.874, 3.25, 20.14], [2.132, 1.553, 23.361], [5.494, 6.874, 20.057], [0.88, 5.056, 21.774], [2.551, 8.986, 18.576], [1.1, 8.216, 19.661], [7.561, 5.467, 18.465], [3.602, 1.557, 21.972], [8.854, 8.555, 21.971], [8.851, 5.056, 21.97], [1.584, 8.644, 16.407], [8.321, 1.73, 14.376], [0.299, 1.696, 15.107], [0.224, 10.234, 16.968], [8.53, 3.307, 23.788], [6.13, 1.547, 21.778], [6.058, 4.97, 19.669], [0.879, 1.546, 21.776], [3.684, 3.143, 18.307], [10.173, 4.973, 18.06], [7.382, 1.554, 23.362], [6.411, 8.705, 19.591], [4.008, 10.203, 18.049], [0.91, 5.101, 19.693], [0.949, 1.729, 19.653], [8.794, 3.432, 18.322], [4.717, 3.307, 22.265], [6.347, 1.551, 19.642], [3.28, 6.805, 23.786], [6.13, 8.553, 21.778], [0.642, 9.044, 14.748], [9.968, -0.194, 22.259], [7.383, 5.055, 23.363], [3.602, 8.555, 21.971], [0.839, 3.307, 23.73], [4.718, 6.807, 22.262], [6.09, -0.194, 23.734], [0.839, -0.194, 23.732], [7.689, 1.565, 18.004], [9.038, -0.062, 18.236], [3.019, 10.142, 16.286], [9.968, 6.806, 22.259], [6.911, 0.43, 12.643], [8.194, 10.219, 16.398], [2.247, 6.845, 15.894], [3.327, 1.892, 14.796], [5.521, 6.422, 15.314], [1.954, 1.528, 16.142], [7.018, 1.662, 15.926], [10.157, 3.346, 20.183], [1.731, 7.26, 13.068], [6.438, 5.161, 16.324], [2.458, 3.343, 16.821], [5.063, 1.591, 17.959], [9.923, 3.089, 13.675], [3.672, 4.386, 13.939], [5.753, 8.717, 12.812], [2.182, 5.746, 14.28], [7.565, -0.05, 19.885], [0.296, 7.789, 17.814], [6.595, 8.514, 15.124], [6.744, 4.447, 10.691], [10.154, 1.871, 18.168], [9.706, -0.128, 14.968], [5.066, 4.648, 17.9]]}, "notes_on_the_results": {"known_limit": "Where our DFT code holds a lanthanide's 4f shell in the core, it uses pslibrary's PAW files with an added f projector. That projector was set by agreement with VASP, so a repeat in VASP isn't wholly independent. "}, "run_times": ["melt and quench of 2 cells with the learned potential PET-MAD, 64 runs (167 atoms): 2,138 to 7,939 s each on 4 vCPUs (AMD EPYC, Intel Xeon).", "r²SCAN relaxation in our DFT code, 128 runs (167 atoms): 136 to 1,283 s each on 16 vCPUs (AMD EPYC, Intel Xeon).", "HSE06 single point in our DFT code, 4 runs (167 atoms): 531 to 1,352 s each on 16 vCPUs (AMD EPYC, Intel Xeon)."]}